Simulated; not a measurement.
{"formula": "YbRu2Si2", "space_group": "I4/mmm", "property": "electric field gradients and quadrupole couplings", "method": {"name": "r²SCAN", "program": "dft", "known_error": "In our tests on 74 crystals, none a known magnet or with a U, 83 quadrupole couplings lay typically 10% from the measured ones, but small ones can be far off, and in four salts with nearly degenerate d orbitals Fe's Mössbauer splittings were mostly 1.6 to 3 times too large."}, "notes": ["The gradients are for atoms at rest. Vzz is the tensor's principal value of largest size. A coupling is the size of eQVzz/h, for the isotope's tabulated quadrupole moment Q (Stone, IAEA, INDC(NDS)-0833, 2021).", "Spin–orbit coupling is left out, which can move the gradients at and beside Yb. In our tests it moved some heavy elements' by next to nothing, and Bi's in Bi₂Se₃ by over half.", "The gradients are those of the magnetic state, whose order, uneven filling of the orbitals or slight distortion can give a site a gradient or an asymmetry that the structure's symmetry forbids. Where it makes a site's atoms differ, the largest is given. An NQR line leaves out the hyperfine field of that order, which would split it.", "The remaining notes are on the crystal's structure and ground state.", "r²SCAN binds trivalent Yb too weakly, by about 0.6 eV for each Yb atom beyond its usual error, and divalent YbCl₂ by 0.4, in our tests against measurement. It also puts Yb's filled 4f levels too high, which narrows the gap of a compound of divalent Yb or closes it."], "caution": "Some of these results are doubtful; see the notes after them.", "structure": {"cell": {"a": 4.167, "c": 9.524}, "sites": [["Yb", "2a", 0, 0, 0], ["Ru", "4d", 0, 0.5, 0.25], ["Si", "4e", 0, 0, 0.3664]], "relaxed_in": "r²SCAN", "starting_structure": "a calculated one from the Materials Project"}, "values": {"sites": {"Yb": {"Vzz_1e21_V_per_m2": null}, "Ru": {"Vzz_1e21_V_per_m2": 8.05, "asymmetry": 0.02, "Vzz_axis": "along c", "isotope": "101Ru", "quadrupole_coupling_size_MHz": 89.5, "highest_NQR_line_MHz": 26.9}, "Si": {"Vzz_1e21_V_per_m2": 2.35, "asymmetry": 0.0}}}, "ground_state": {"method": "r²SCAN", "program": "dft", "energy_above_hull_meV_per_atom": 0, "magnetic_order": "antiferromagnetic"}, "notes_on_the_results": {"notes": ["In 10²¹ V/m², Vzz comes out as −15.2 (asymmetry 0.32) at Yb. That isn't given as a value, since the f shell may be partly filled, and this calculation can't be relied on for which of its orbitals are filled.", "By Löwdin's projections, Ru's d orbitals hold 7.56 electrons, and dxy + dx²−y² − (dxz + dyz)/2 − dz² is −0.18, with z along the axis of Vzz. These counts move charge from anions to cations, so they compare only between sites with like neighbours, and to about 0.03 electron. A positive imbalance makes Vzz more positive, but uneven p orbitals, which aren't counted, often outweigh it.", "At Si, a coarser mesh of k-points may change the gradient by up to a quarter, or by 0.04 × 10²¹ V/m² where it is small.", "The remaining notes are on the crystal's structure and ground state.", "DFT often gives a metal weak moments that the real one lacks, so this one's may not be real.", "Spin–orbit coupling takes the ground state's density of states at the Fermi level from 1.16 to 1.77 per eV per atom. So large a change may come from a sharp peak, and is then unreliable.", "Spin–orbit coupling takes the ground state's largest spin moment from 0.36 to 0.24 μB."]}, "run_times": {"this_property": ["r²SCAN single point with electric field gradients, with its SCF unconverged, 2 runs (10 atoms, spin-polarised): 5.7 min (1,152 k-points) and 13 min (2,688 k-points) on 16 vCPUs (AMD EPYC).", "r²SCAN single point with electric field gradients (10 atoms, 2,688 k-points, spin-polarised): 9.7 min on 16 vCPUs (AMD EPYC).", "r²SCAN single point with electric field gradients (10 atoms, 1,152 k-points, spin-polarised): 7.7 min on 32 vCPUs (AMD EPYC).", "r²SCAN single point (10 atoms, 576 k-points, spin-polarised): 9.4 min on 16 vCPUs (AMD EPYC).", "Together these used 14 vCPU-hours."]}}